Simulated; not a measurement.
{"molecule": "RuOBr", "what": "How bromooxoruthenium ionises, takes up an electron and breaks into ions, in the gas", "formula": "BrORu", "about": "Each species is calculated as one molecule in vacuum, in its lowest form found. Molecules are chosen to fill series, and some have never been made.", "series": ["The ions of MOBr, in the gas", "The ions of Ru(O)X, in the gas", "The ions of RuOₙBr, in the gas", "The ions of RuOBrₙ, in the gas", "Ions by the loss of O from MOBr, in the gas", "Ions by the loss of O from Ru(O)X, in the gas", "Ions by the loss of O from RuOBrₙ, in the gas", "Ions by the loss of Br from MOBr, in the gas", "Ions by the loss of X from Ru(O)X, in the gas", "Ions by the loss of Br from RuOₙBr, in the gas", "Ions by the loss of Br from RuOBrₙ, in the gas"], "method": {"program": "PySCF 2.15.1, with density fitting. Our own code converges most of its orbitals, by direct minimisation, moves the atoms, and does some of its sums in a faster order.", "structures": "Relaxed in ωB97X-D3(BJ) and def2-TZVP (def2-SVP on C and H past 12 atoms), with core potentials beyond Kr, and with diffuse s and p functions for an anion. Differences of its forces gave the harmonic vibrations. Hirshfeld's charges and spins rest on spherical, spin-restricted Hartree–Fock atoms in their ground configurations, with fractional fillings.", "search": "A neutral's shapes, conformers and spins were searched with the learned potential OrbMol-v2, and then with DFT. Each ion was relaxed in its likely spins, first in def2-SVP, from the neutral's structure, from forms that the potential proposed and, with up to 8 atoms, from stretched and bent ones. It's the lowest form that any start reached, even if its bonds changed. Other isomers weren't searched for, and may lie lower.", "energies": "Differences of single points on those structures, with all electrons and scalar relativity (X2C), in x2c-TZVPPall with diffuse s, p and d functions (on H, x2c-TZVPall with a diffuse s). Each electronic state is the lowest found in ωB97X-D3(BJ), and the other methods start from it. Open shells are unrestricted, and so is a singlet where that was found to lower it. The main method is ωB97M-V, whose VV10 term is added after convergence, and B2GP-PLYP is a double hybrid. Each species has the spin that is lowest in ωB97M-V, unless all three other functionals put another lower. PBE0, and r²SCAN more so, tend to spread a hole or an extra electron too widely, which makes such ions too stable. An anion counts only if it holds its electron, in ωB97M-V and at its own structure, since the energy of one that doesn't depends on the basis.", "CCSD(T)": "On BHandHLYP's determinant of the same state, in x2c-QZVPPall with diffuse s to f functions (on H, x2c-TZVPPall with diffuse s and p). The empty orbitals are cut to the natural ones with fillings over about 10⁻⁴, and MP2 adds the rest. The valence is correlated, with the outer core of groups 1 to 12 and the filled d shell of groups 13 and 14. It isn't extrapolated to a complete basis.", "shared_terms": "Every method's value includes the same spin–orbit shift, from two-component X2C with Boettger's screening, in a split-valence basis, with 30% exact and 70% non-collinear Slater exchange, whose spin part is scaled where a transition metal's spin would otherwise change. In tests that scaling itself lowered a state by up to 0.14 eV (2% of an ionisation energy), and which states had it isn't recorded. The shift can also miss much of a degenerate level's lowering, which matters most in small radicals of heavy metals. Adiabatic values and thresholds are for 0 K, with the same unscaled zero-point energies. Vertical ones have none. An affinity is positive where the anion lies below the neutral.", "neutrals_whose_search_was_refined_in_PBE0-D3(BJ)_in_dft": ["RuBr", "RuO"]}, "checks_against_measurements": ["On 24 measured vertical ionisation energies of transition metals' compounds (d⁰ and d¹⁰ halides and oxides, metallocenes and two carbonyls), ωB97M-V is off by a mean of 0.22 eV (2.3%), which passes the limit of 5% that was set beforehand, as do its trends. It had no case like this one, so this counts as unchecked.", "On 23 measured adiabatic ionisation energies of transition metals' compounds (small oxides, carbonyls, Cp compounds and three monofluorides), ωB97M-V is off by a mean of 0.22 eV (2.9%), which passes the limit of 5% that was set beforehand, as do its trends. It had no case like this one, so this counts as unchecked.", "On 36 measured adiabatic electron affinities of transition metals' compounds (mostly oxides and carbonyls, with only two halides), ωB97M-V is off by a mean of 0.20 eV (9.8%), which passes the limit of 12% that was set beforehand, as do its trends. It had no case like this one, so this counts as unchecked.", "On 14 measured vertical detachment energies (two thirds of them of metal halides' closed-shell anions), ωB97M-V is off by a mean of 0.13 eV (2.7%), but that is too few to judge. It gave no value for 1 more. Its mean signed error is -2.0%, and its largest is 0.22 eV. Its differences between related molecules are 17% off, and 5 of the 5 that are clearly not zero have the right sign. The other methods' mean errors are PBE0-D3(BJ) 11.1% on 14, r²SCAN-D4 15.0% on 14, B2GP-PLYP-D3(BJ) 5.4% on 14, CCSD(T) 1.2% on 14.", "On 16 measured thresholds of dissociative ionisation (of halomethanes, three hydrides and three carbonyls), ωB97M-V is off by a mean of 0.25 eV (2.1%), which passes the limit of 3% that was set beforehand, as do its trends. It had no case like this one, so this counts as unchecked.", "Vertical affinities and the other thresholds have no check of their own."], "check_of_the_search": "120 of these molecules, of up to 25 atoms, were drawn at random and calculated again from other starts, with twice the search. Of 63 main-group ones, 59 kept their ionisation energies and adiabatic affinity within 0.05 eV (about 0.5% of an ionisation energy), and in 1 a value changed by over 0.2 eV or only one search found the ion. Of 57 with a transition metal, 54 kept their ionisation energies and adiabatic affinity within 0.05 eV (about 0.5% of an ionisation energy), and in none a value changed by over 0.2 eV or only one search found the ion.", "check_in_a_second_code": "Psi4 1.11 repeated ωB97M-V's single points for 56 small molecules drawn at random, from its own first guess and with no search for the electronic state. Of 99 adiabatic ionisation energies and affinities, 88 agree within 0.02 eV (about 0.2% of an ionisation energy, or 1% of an affinity), and 9 differ by over 0.1 eV. In 8 of those Psi4's total energies are the higher, as they would be if it stopped in a higher state. The median difference is 0.3 meV. ", "doubts": ["Some of these results are doubtful; see the notes after them."], "ionisation": {"vertical_ionisation_energy": {"eV": {"ωB97M-V": 9.54, "PBE0-D3(BJ)": 9.48, "r²SCAN-D4": 9.26, "B2GP-PLYP-D3(BJ)": 9.18, "CCSD(T)": 9.34}, "agreement": "They agree on its sign, and span 0.36 eV (4% of ωB97M-V's)."}, "adiabatic_ionisation_energy": {"eV": {"ωB97M-V": 8.99, "PBE0-D3(BJ)": 9.14, "r²SCAN-D4": 9.24, "B2GP-PLYP-D3(BJ)": 8.69, "CCSD(T)": 8.85}, "agreement": "They agree on its sign, and span 0.55 eV (6% of ωB97M-V's).", "of_which_eV": {"zero-point": 0.02, "spin–orbit": 0.03}}, "the_ion's_relaxation_from_the_neutral's_structure_in_ωB97M-V_eV": -0.6, "the_orbital_that_is_emptied_in_ωB97M-V": {"percent_on": {"Ru 4d": 43, "O 2p": 25, "Ru 5s": 21, "Br 4p": 7, "beyond the free atoms' filled and partly filled shells": 5}, "rms_radius_Å": 1.5, "without_that_electron_it_is_a": "triplet"}}, "attachment": {"vertical_electron_affinity": {"eV": {"ωB97M-V": 2.16, "PBE0-D3(BJ)": 1.98, "r²SCAN-D4": 1.95, "B2GP-PLYP-D3(BJ)": 1.88, "CCSD(T)": 2.14}, "agreement": "They agree on its sign, and span 0.28 eV (13% of ωB97M-V's).", "of_which_eV": {"spin–orbit": 0.0}}, "adiabatic_electron_affinity": {"eV": {"ωB97M-V": 2.58, "PBE0-D3(BJ)": 2.49, "r²SCAN-D4": 2.39, "B2GP-PLYP-D3(BJ)": 2.42, "CCSD(T)": 2.55}, "agreement": "They agree on its sign, and span 0.19 eV (7% of ωB97M-V's).", "of_which_eV": {"zero-point": 0.01, "spin–orbit": -0.01}}, "anion's_vertical_detachment_energy": {"eV": {"ωB97M-V": 3.1, "PBE0-D3(BJ)": 3.04, "r²SCAN-D4": 2.89, "B2GP-PLYP-D3(BJ)": 3.02, "CCSD(T)": 3.15}, "agreement": "They agree on its sign, and span 0.26 eV (8% of ωB97M-V's).", "of_which_eV": {"spin–orbit": -0.16}}, "the_ion's_relaxation_from_the_neutral's_structure_in_ωB97M-V_eV": -0.4, "the_extra_electron's_orbital_in_the_relaxed_anion_in_ωB97M-V": {"percent_on": {"Ru 4d": 38, "Ru 5s": 38, "O 2p": 20}, "rms_radius_Å": 1.6, "without_that_electron_it_is_a": "quartet"}}, "breaking": {"a_threshold_is": "The least energy that an electron has to bring, for two parts at rest in their lowest forms. An ion can appear later than that, since no barrier or rate of breaking is calculated, and attachment happens only at the molecule's resonances, which aren't calculated either. A negative threshold means that the step gives out energy. To break a bond into neutrals or an ion pair, an electron usually has to excite the molecule first, which can take several eV more than the energy given. Only the breaks that are listed were calculated, and another, such as one within a ligand or the loss of H2 or HX, may need less.", "breaks": [{"parts": [{"species": "RuBr", "name": "ruthenium monobromide", "spins": {"RuBr": "quartet", "RuBr⁺": "quintet", "RuBr⁻": "quintet"}, "in_ωB97M-V_eV": {"adiabatic ionisation energy": 8.24, "adiabatic electron affinity": 1.27}}, {"species": "O", "name": "oxygen atom", "spins": {"O": "triplet", "O⁺": "quartet", "O⁻": "doublet"}, "in_ωB97M-V_eV": {"adiabatic ionisation energy": 13.79, "adiabatic electron affinity": 1.47}}], "thresholds": [{"bond dissociation energy at 0 K": "RuOBr → RuBr + O", "eV": {"ωB97M-V": 4.32, "PBE0-D3(BJ)": 4.53, "r²SCAN-D4": 5.15, "B2GP-PLYP-D3(BJ)": 4.82, "CCSD(T)": 4.75}, "agreement": "They agree on its sign, and span 0.83 eV (19% of ωB97M-V's).", "of_which_eV": {"zero-point": -0.07, "spin–orbit": -0.16}}, {"dissociative ionisation": "e⁻ + RuOBr → RuBr⁺ + O + 2 e⁻", "eV": {"ωB97M-V": 12.55, "PBE0-D3(BJ)": 12.59, "r²SCAN-D4": 13.1, "B2GP-PLYP-D3(BJ)": 12.91, "CCSD(T)": 12.8}, "agreement": "They agree on its sign, and span 0.55 eV (4% of ωB97M-V's).", "of_which_eV": {"zero-point": -0.07, "spin–orbit": 0.01}, "dissociation_energy_of_RuOBr⁺_into_these_in_ωB97M-V_eV": 3.56}, {"dissociative ionisation": "e⁻ + RuOBr → RuBr + O⁺ + 2 e⁻", "eV": {"ωB97M-V": 18.1, "PBE0-D3(BJ)": 18.36, "r²SCAN-D4": 18.84, "B2GP-PLYP-D3(BJ)": 18.47, "CCSD(T)": 18.25}, "agreement": "They agree on its sign, and span 0.74 eV (4% of ωB97M-V's).", "of_which_eV": {"zero-point": -0.07, "spin–orbit": -0.16}, "dissociation_energy_of_RuOBr⁺_into_these_in_ωB97M-V_eV": 9.11}, {"dissociative attachment": "e⁻ + RuOBr → RuBr⁻ + O", "eV": {"ωB97M-V": 3.04, "PBE0-D3(BJ)": 3.17, "r²SCAN-D4": 3.62, "B2GP-PLYP-D3(BJ)": 3.41, "CCSD(T)": 3.17}, "agreement": "They agree on its sign, and span 0.58 eV (19% of ωB97M-V's).", "of_which_eV": {"zero-point": -0.08, "spin–orbit": 0.0}, "dissociation_energy_of_RuOBr⁻_into_these_in_ωB97M-V_eV": 5.62}, {"dissociative attachment": "e⁻ + RuOBr → RuBr + O⁻", "eV": {"ωB97M-V": 2.85, "PBE0-D3(BJ)": 3.16, "r²SCAN-D4": 3.66, "B2GP-PLYP-D3(BJ)": 3.44, "CCSD(T)": 3.36}, "agreement": "They agree on its sign, and span 0.81 eV (28% of ωB97M-V's).", "of_which_eV": {"zero-point": -0.07, "spin–orbit": -0.16}, "dissociation_energy_of_RuOBr⁻_into_these_in_ωB97M-V_eV": 5.42}, {"ion pair": "e⁻ + RuOBr → RuBr⁺ + O⁻ + e⁻", "eV": {"ωB97M-V": 11.08, "PBE0-D3(BJ)": 11.22, "r²SCAN-D4": 11.61, "B2GP-PLYP-D3(BJ)": 11.53, "CCSD(T)": 11.4}, "agreement": "They agree on its sign, and span 0.53 eV (5% of ωB97M-V's).", "of_which_eV": {"zero-point": -0.07, "spin–orbit": 0.01}}]}, {"parts": [{"species": "RuO", "name": "ruthenium monoxide", "spins": {"RuO": "quintet", "RuO⁺": "doublet", "RuO⁻": "quartet"}, "in_ωB97M-V_eV": {"adiabatic ionisation energy": 8.33, "adiabatic electron affinity": 1.32}}, {"species": "Br", "name": "bromine atom", "spins": {"Br": "doublet", "Br⁺": "triplet", "Br⁻": "singlet"}, "in_ωB97M-V_eV": {"adiabatic ionisation energy": 11.71, "adiabatic electron affinity": 3.23}}], "thresholds": [{"bond dissociation energy at 0 K": "RuOBr → RuO + Br", "eV": {"ωB97M-V": 3.05, "PBE0-D3(BJ)": 3.1, "r²SCAN-D4": 3.22, "B2GP-PLYP-D3(BJ)": 3.1, "CCSD(T)": 3.09}, "agreement": "They agree on its sign, and span 0.17 eV (6% of ωB97M-V's).", "of_which_eV": {"zero-point": -0.03, "spin–orbit": -0.14}}, {"dissociative ionisation": "e⁻ + RuOBr → RuO⁺ + Br + 2 e⁻", "eV": {"ωB97M-V": 11.38, "PBE0-D3(BJ)": 11.91, "r²SCAN-D4": 12.36, "B2GP-PLYP-D3(BJ)": 11.54, "CCSD(T)": 11.62}, "agreement": "They agree on its sign, and span 0.98 eV (9% of ωB97M-V's).", "of_which_eV": {"zero-point": -0.02, "spin–orbit": -0.21}, "dissociation_energy_of_RuOBr⁺_into_these_in_ωB97M-V_eV": 2.39}, {"dissociative ionisation": "e⁻ + RuOBr → RuO + Br⁺ + 2 e⁻", "eV": {"ωB97M-V": 14.76, "PBE0-D3(BJ)": 14.85, "r²SCAN-D4": 15.03, "B2GP-PLYP-D3(BJ)": 14.77, "CCSD(T)": 14.76}, "agreement": "They agree on its sign, and span 0.27 eV (2% of ωB97M-V's).", "of_which_eV": {"zero-point": -0.03, "spin–orbit": -0.19}, "dissociation_energy_of_RuOBr⁺_into_these_in_ωB97M-V_eV": 5.77}, {"dissociative attachment": "e⁻ + RuOBr → RuO⁻ + Br", "eV": {"ωB97M-V": 1.74, "PBE0-D3(BJ)": 1.92, "r²SCAN-D4": 1.95, "B2GP-PLYP-D3(BJ)": 1.93, "CCSD(T)": 1.64}, "agreement": "They agree on its sign, and span 0.31 eV (18% of ωB97M-V's).", "of_which_eV": {"zero-point": -0.03, "spin–orbit": -0.15}, "dissociation_energy_of_RuOBr⁻_into_these_in_ωB97M-V_eV": 4.31}, {"dissociative attachment": "e⁻ + RuOBr → RuO + Br⁻", "eV": {"ωB97M-V": -0.18, "PBE0-D3(BJ)": -0.16, "r²SCAN-D4": -0.11, "B2GP-PLYP-D3(BJ)": -0.13, "CCSD(T)": -0.17}, "agreement": "They agree on its sign, and span 0.07 eV (39% of ωB97M-V's).", "of_which_eV": {"zero-point": -0.03, "spin–orbit": 0.01}, "dissociation_energy_of_RuOBr⁻_into_these_in_ωB97M-V_eV": 2.4}, {"ion pair": "e⁻ + RuOBr → RuO⁺ + Br⁻ + e⁻", "eV": {"ωB97M-V": 8.15, "PBE0-D3(BJ)": 8.65, "r²SCAN-D4": 9.03, "B2GP-PLYP-D3(BJ)": 8.31, "CCSD(T)": 8.36}, "agreement": "They agree on its sign, and span 0.88 eV (11% of ωB97M-V's).", "of_which_eV": {"zero-point": -0.02, "spin–orbit": -0.06}}]}], "notes": ["In ωB97M-V the lowest dissociative ionisation here is e⁻ + RuOBr → RuO⁺ + Br + 2 e⁻, at 11.38 eV. It's the lowest in the other methods too.", "In ωB97M-V the lowest dissociative attachment here is e⁻ + RuOBr → RuO + Br⁻, at -0.18 eV. It's the lowest in the other methods too."]}, "structures": [{"species": "RuOBr", "spin": "quartet", "⟨S²⟩_in_ωB97M-V": 3.76, "spins_relaxed": ["doublet", "quartet", "sextet"], "electronic_energies_of_other_low_spins_over_this_one_eV": {"doublet": {"ωB97M-V": -0.02, "PBE0-D3(BJ)": 0.16, "r²SCAN-D4": 0.22, "B2GP-PLYP-D3(BJ)": 0.06}}, "starts_relaxed": {"by the learned potential": 30, "by DFT": 15}, "in_ωB97X-D3(BJ)": {"parts": [{"part": "Ru", "count": 1, "Hirshfeld_charge_e": 0.55, "Hirshfeld_spin": 2.38}, {"part": "O", "count": 1, "distances_Å": {"Ru–O": 1.662}, "Hirshfeld_charge_e": -0.31, "Hirshfeld_spin": 0.53}, {"part": "Br", "count": 1, "distances_Å": {"Ru–Br": 2.359}, "Hirshfeld_charge_e": -0.24, "Hirshfeld_spin": 0.09}], "angles_degrees": {"Br–Ru–O": [123]}, "zero_point_energy_eV": 0.09, "harmonic_wavenumbers_cm⁻¹": "133 296 1022", "atoms_Å": "Ru 0.000 0.000 0.000; O -0.336 -1.625 0.101; Br 1.866 1.003 1.038"}}, {"species": "RuOBr⁺", "spin": "singlet", "spins_relaxed": ["singlet", "triplet", "quintet"], "electronic_energies_of_other_low_spins_over_this_one_eV": {"triplet": {"ωB97M-V": 0.47, "PBE0-D3(BJ)": 0.29, "r²SCAN-D4": 0.06, "B2GP-PLYP-D3(BJ)": 1.28}, "quintet": {"ωB97M-V": 0.53, "PBE0-D3(BJ)": 0.17, "r²SCAN-D4": -0.07, "B2GP-PLYP-D3(BJ)": 0.68}}, "starts_relaxed": {"by the learned potential": 60, "by DFT": 24}, "in_ωB97X-D3(BJ)": {"parts": [{"part": "Ru", "count": 1, "Hirshfeld_charge_e": 0.93}, {"part": "O", "count": 1, "distances_Å": {"Ru–O": 1.562}, "Hirshfeld_charge_e": -0.04}, {"part": "Br", "count": 1, "distances_Å": {"Ru–Br": 2.274}, "Hirshfeld_charge_e": 0.1}], "angles_degrees": {"Br–Ru–O": [145]}, "zero_point_energy_eV": 0.105, "harmonic_wavenumbers_cm⁻¹": "132 355 1207", "atoms_Å": "Ru 0.000 0.000 0.000; O -0.770 -1.335 -0.255; Br 1.819 0.935 0.993"}}, {"species": "RuOBr⁻", "spin": "quintet", "⟨S²⟩_in_ωB97M-V": 6.01, "spins_relaxed": ["singlet", "triplet", "quintet", "septet"], "electronic_energies_of_other_low_spins_over_this_one_eV": {"triplet": {"ωB97M-V": 0.26, "PBE0-D3(BJ)": 0.45, "r²SCAN-D4": 0.47, "B2GP-PLYP-D3(BJ)": 0.39}, "singlet": {"ωB97M-V": 0.39, "PBE0-D3(BJ)": 0.56, "r²SCAN-D4": 0.49, "B2GP-PLYP-D3(BJ)": 0.47, "note": "This is a mixture of spins (⟨S²⟩ is 0.77 in ωB97M-V), so the pure singlet's gap may differ much."}}, "starts_relaxed": {"by the learned potential": 64, "by DFT": 25}, "in_ωB97X-D3(BJ)": {"parts": [{"part": "Ru", "count": 1, "Hirshfeld_charge_e": 0.12, "Hirshfeld_spin": 3.22}, {"part": "O", "count": 1, "distances_Å": {"Ru–O": 1.754}, "Hirshfeld_charge_e": -0.57, "Hirshfeld_spin": 0.65}, {"part": "Br", "count": 1, "distances_Å": {"Ru–Br": 2.552}, "Hirshfeld_charge_e": -0.54, "Hirshfeld_spin": 0.13}], "angles_degrees": {"Br–Ru–O": [180]}, "zero_point_energy_eV": 0.078, "harmonic_wavenumbers_cm⁻¹": "95 97 207 851", "atoms_Å": "Ru 0.000 0.000 0.000; O -1.170 -1.190 -0.539; Br 1.702 1.731 0.787"}}], "notes_on_the_results": {"doubts": ["ωB97M-V is 0.51 eV from CCSD(T) for e⁻ + RuOBr → RuBr + O⁻ (and over 0.35 eV for 1 more threshold), so the main value is unsure.", "CCSD(T) is unsure, since its triples move it by 0.78 eV for e⁻ + RuOBr → RuBr + O⁺ + 2 e⁻ (and over 0.6 eV for 3 more thresholds).", "The methods disagree on the spin of RuOBr: the doublet is lower in ωB97M-V, by up to 0.02 eV. The relaxed RuOBr is taken as the quartet in every method.", "The methods disagree on the spin of RuOBr⁺: the quintet is lower in r²SCAN-D4, by up to 0.07 eV. The relaxed RuOBr⁺ is taken as the singlet in every method.", "The methods disagree on the spin of RuO⁺: the quartet is lower in PBE0-D3(BJ) and r²SCAN-D4, by up to 0.39 eV. The relaxed RuO⁺ is taken as the doublet in every method.", "In the reference determinant of CCSD(T), RuO⁺ is a mixture of spins (⟨S²⟩ is 1.04, against 0.75 for a pure doublet), which makes CCSD(T) less sure.", "In the reference determinant of B2GP-PLYP-D3(BJ), RuO⁻ is a mixture of spins (⟨S²⟩ is 4.10, against 3.75 for a pure quartet), which makes B2GP-PLYP-D3(BJ) less sure.", "In r²SCAN-D4, RuOBr⁺ at the neutral's structure slid away from the electronic state that it started in.", "The run of RuOBr⁺ at the neutral's structure with spin–orbit coupling didn't converge in its own spin, so its values lack that shift.", "In the reference determinant of B2GP-PLYP-D3(BJ), RuOBr⁻ at the neutral's structure is a mixture of spins (⟨S²⟩ is 2.24, against 2.00 for a pure triplet), which makes B2GP-PLYP-D3(BJ) less sure.", "In B2GP-PLYP-D3(BJ), RuOBr⁻ at the neutral's structure slid away from the electronic state that it started in.", "In PBE0-D3(BJ) and r²SCAN-D4, RuOBr at the anion's structure slid away from the electronic state that it started in."]}, "run_times": ["search over shapes, conformers and spins, with the learned potential OrbMol-v2 (3 atoms): 12 s on 4 vCPUs (Intel Xeon).", "ωB97X-D3(BJ) relaxations of a neutral species, with its vibrations, and its single points in four functionals and with spin–orbit coupling, and its ions at that structure, its Hartree–Fock orbitals and its dipole in small fields, in PySCF, 5 runs (1 to 3 atoms): 18 to 2,145 s each on 4 vCPUs (AMD EPYC).", "CCSD(T) in a quadruple-zeta basis, in PySCF, 12 runs (2 to 3 atoms): 57 to 526 s each on 8 vCPUs (AMD EPYC, Intel Xeon).", "search over the ions' shapes, conformers and spins, with the learned potential OrbMol-v2 (3 atoms): 26 s on 4 vCPUs (AMD EPYC).", "ωB97X-D3(BJ) relaxations of a cation, with its vibrations, and its single points in four functionals and with spin–orbit coupling, in PySCF, 5 runs (1 to 3 atoms): 7 to 866 s each on 4 vCPUs (AMD EPYC, Intel Xeon).", "ωB97X-D3(BJ) relaxations of an anion, with its vibrations, and its single points in four functionals and with spin–orbit coupling, in PySCF, 5 runs (1 to 3 atoms): 10 to 1,813 s each on 4 vCPUs (AMD EPYC).", "CCSD(T) in a quadruple-zeta basis, in PySCF, 6 runs (1 atoms): 5 to 16 s each on 4 vCPUs (AMD EPYC)."]}